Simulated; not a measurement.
{"formula": "ScAl3N4", "space_group": "Cm", "property": "band gap", "method": {"name": "HSE06, without phonons or spin–orbit coupling, but for the values that name the coupling", "program": "dft"}, "notes": ["Coordinates of k are in the reciprocal axes of the conventional cell."], "values": {"band_gap_eV": 5.03, "gap_type": "indirect", "valence_top_at": "zone-boundary point k = (0, 0, 0.5)", "conduction_bottom_at": "Γ", "least_direct_gap_eV": 5.09, "least_direct_gap_at": "Γ", "band_gap_with_spin_orbit_eV": 5.03}, "structure": {"cell": {"a": 11.564, "b": 3.205, "c": 5.596, "beta": 118.94}, "sites": [["Sc", "2a", 0, 0, 0], ["Al", "2a", 0.2402, 0, 0.8994], ["Al", "2a", 0.4946, 0, 0.4882], ["Al", "2a", 0.7479, 0, 0.4151], ["N", "2a", 0.052, 0, 0.6956], ["N", "2a", 0.3007, 0, 0.2941], ["N", "2a", 0.5628, 0, 0.2479], ["N", "2a", 0.7946, 0, 0.7943]], "relaxed_in": "r²SCAN", "starting_structure": "an ordered model of a disordered alloy, made by putting other elements into a structure from the Materials Project or the Crystallography Open Database and relaxing it with the learned potential PET-OMat"}, "ground_state": {"method": "r²SCAN", "program": "dft", "energy_above_hull_meV_per_atom": 157, "band_gap_eV": 4.26, "magnetic_order": "none"}, "notes_on_the_results": {"notes": ["Spin–orbit coupling doesn't change the gap in r²SCAN on this structure, and so is taken not to change HSE06's."], "on_the_method": {"known_error": "In our tests on crystals other than halides to which it gave 4 to 6 eV, HSE06 missed 14 measured band gaps by 0.4 eV on average, nearly always too narrow, and 28 edges of absorption by as much, either way."}}, "run_times": {"this_property": ["HSE06 single point with band energies (8 atoms, 72 k-points, bands at 8 k-points): 12 s on 16 vCPUs (Intel Xeon).", "r²SCAN+SOC single point with band energies (8 atoms, 96 k-points, with a search for the band edges over many further k-points): 10 s on 16 vCPUs (AMD EPYC).", "Together these used 5.9 vCPU-minutes.", "Of these, the runs added for a study of the band edges with spin–orbit coupling (methods run: r²SCAN+SOC) used 2.7 vCPU-minutes.", "A calculation may also rest on runs that weren't added for it."]}}